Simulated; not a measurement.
{"material": "amorphous SiO₂/largely crystalline HfO₂ with an oxide layer of 75% Gd and 25% Be", "family": "dipole layers between amorphous silica and largely crystalline hafnia", "design": {"dopant": "Be", "codopant": "Gd", "share": 75}, "added_cations_1e14_per_cm2": {"Be": 1.81, "Gd": 5.44}, "method": "Learned potentials made this structure. NEP89 quenched the two films, and PET-MAD relaxed them, and then, with every mass set to 25 u, melted the middle of the stack at 5000 K, held it at 3200 K for 4.5 ps, cooled it to 1400 K in 9 ps and then to 100 K, and relaxed it. r²SCAN in VASP at 420 eV (PAW, Γ point, dipole correction) then relaxed it for up to 12 steps, towards 0.12 eV/Å. Atoms tagged 0 stayed where the potentials put them, and those tagged 2 moved as one body. A threshold shift is the vacuum step of a blank, which is the same stack with a layer of HfO₂, less this stack's. The learned potential is poor for open 4f shells, so it melted Y in place of Gd, and only the DFT relaxation tells the two apart. There Gd is trivalent, with its 4f electrons held in the core, so their levels are left out of the gap. Our DFT code has no PAW file of Eu, Gd or Yb with 4f in the core, so VASP calculated these cells. The undoped ones are our DFT code's.", "check_against_measurements": "This method missed its check: for six elements, differences between mean shifts were 0.32 V off, where 0.25 was allowed and predicting no change gives 0.44. That supports a large change's direction, and not its size. The other quantities are unchecked. No measured shift was compared for Be. Measured with Gd alone, in other stacks: about −0.35 V from a cap of unknown dose, though +0.11 V without the gate's silicon overlayer (Caraveo-Frescas et al., Applied Physics Letters, 2012).", "limits": "There is no silicon channel, gate metal or fixed charge, and the layer was put at the interface by hand. The potentials have no explicit long-range electrostatics. PET-MAD's energies favour large dipoles more than r²SCAN's do, so it probably exaggerates differences between layers. The slab's free faces can set its gap. The melt's height is fixed by an assumed volume for each oxide, which the added thickness mostly repeats.", "note": "This is one small glass. Its step scatters from glass to glass by 0.6 to 1.2 V, depending on the layer, so only the mean of many is a prediction. A state's shares are of its weight inside VASP's PAW spheres, and another division would give other shares.", "zero_of_the_shifts": "The blank only adds HfO₂ to HfO₂, which should shift nothing, yet its vacuum step lies 0.26 ± 0.05 V from that of the stack with no layer, for an unknown cause. So the zero of these shifts is unsure by about that much, and those from the blank were mostly more negative than the measured ones.", "threshold_shift_of_all_cells_V": {"mean": -0.339, "standard_error": 0.062, "cells": 125, "mean_from_the_stack_with_no_layer": -0.072}, "r2SCAN": {"vacuum_step_hafnia_less_silica_eV": -1.71, "slab_gap_eV": 4.16, "highest_filled_state_shares": {"Si": 0.0, "O": 0.89, "Hf": 0.06, "Gd": 0.03, "Be": 0.02}, "lowest_empty_state_shares": {"Si": 0.0, "O": 0.15, "Hf": 0.85, "Gd": 0.0, "Be": 0.0}, "threshold_shift_V": -0.432, "largest_force_left_eV_per_angstrom": 0.079, "dopants": {"Be": {"effective_coordination_number": 2.96, "oxygen_bond_angstrom": 1.573, "share_of_its_oxygens_on_Si": 0.29, "share_of_its_oxygens_on_Hf": 0.71}, "Gd": {"effective_coordination_number": 5.8, "oxygen_bond_angstrom": 2.305, "share_of_its_oxygens_on_Si": 0.46, "share_of_its_oxygens_on_Hf": 0.64}}, "Si_O_Si_bridges": 41, "oxygens_on_one_Si": 15, "O_O_bonds": 0}, "structure_from_the_learned_potentials": {"cell_angstrom": [10.5, 10.5, 29.0], "elements": "Si Si O O O Si O Si Si O O Si O O Si O O O O O O Si O O Si Si Si Si O O O Si O O O O Si O Si O O O O O Si O O O Si O O Si O Si O O Si O O O Si O Si O O O O O Si O Si O Hf O Hf O O O O O O O O O Hf Hf Hf Hf O O O O O O O Hf Hf Hf O O O O O Hf Hf O O O O Hf O Hf O O O Hf O Hf Hf O Hf O O Hf O O O O Hf Hf Hf O Hf O O O O O Hf O Hf O O O O Gd Be Gd Gd Be O O O Gd O O O Gd Gd O O O O", "tags": "1101001110111000010010110100001001100010000000110111110001011111001110111111111111212121212221121122212222212222121221221212122121211121211112221111111111111111111", "positions_angstrom": [[7.784, 4.519, 10.719], [5.709, 7.542, 9.818], [6.332, 1.3, 5.45], [3.274, 4.39, 12.554], [5.314, 8.679, 8.658], [4.929, 1.329, 6.304], [3.338, 1.434, 12.928], [3.798, 3.92, 14.025], [7.517, 7.736, 15.973], [9.841, 3.925, 7.177], [3.446, 8.299, 14.1], [2.215, 8.276, 13.086], [5.435, 0.096, 12.779], [1.359, 10.039, 5.697], [8.41, 9.022, 7.644], [3.289, 8.158, 5.877], [5.456, 6.79, 6.673], [6.672, 5.46, 11.379], [3.045, 9.826, 7.89], [9.927, 9.384, 7.215], [4.479, 6.568, 10.229], [8.284, 3.799, 7.639], [1.005, 0.682, 13.844], [2.508, 7.014, 12.12], [10.483, 0.13, 6.342], [2.282, 5.464, 11.882], [7.74, 1.018, 6.224], [6.879, 6.454, 7.368], [4.402, 2.863, 6.384], [0.426, 1.409, 7.212], [2.189, 9.592, 12.149], [3.821, 6.833, 6.656], [3.861, 0.31, 5.614], [8.62, 1.354, 13.742], [7.622, 3.274, 11.862], [8.003, 7.577, 7.039], [0.567, 2.962, 7.603], [3.082, 6.84, 8.134], [2.005, 0.654, 12.53], [7.867, 2.301, 7.211], [8.279, 9.181, 9.236], [9.19, 0.723, 5.471], [6.716, 6.516, 8.987], [3.444, 5.372, 6.03], [4.472, 10.071, 8.663], [1.948, 3.514, 7.029], [9.471, 1.013, 10.1], [4.472, 10.476, 10.246], [2.856, 9.693, 6.26], [0.865, 5.155, 12.639], [9.08, 4.974, 13.574], [3.428, 5.783, 9.305], [6.008, 8.474, 11.131], [9.913, 4.583, 12.253], [8.104, 3.951, 9.231], [0.556, 2.949, 9.222], [3.469, 4.04, 6.979], [1.114, 0.008, 17.585], [7.447, 10.14, 7.006], [8.837, 7.979, 15.055], [4.742, 1.148, 13.861], [8.139, 7.899, 17.536], [0.149, 2.043, 10.505], [9.263, 5.242, 10.957], [3.98, 4.497, 8.484], [5.157, 0.792, 7.838], [2.244, 5.254, 10.28], [7.06, 0.361, 10.78], [5.707, 10.104, 11.274], [7.414, 4.981, 6.943], [8.526, 10.207, 10.493], [9.132, 9.52, 11.791], [7.251, 4.572, 16.707], [2.553, 7.733, 19.763], [7.847, 1.626, 19.115], [2.305, 2.686, 19.924], [6.946, 6.248, 15.594], [10.064, 2.931, 11.862], [6.123, 0.922, 15.039], [6.053, 2.495, 19.689], [6.103, 7.784, 19.882], [9.5, 8.09, 19.841], [2.496, 9.581, 23.541], [3.394, 1.906, 17.481], [2.494, 2.897, 22.016], [9.725, 9.43, 17.666], [5.993, 8.146, 22.021], [7.824, 6.888, 19.415], [4.244, 6.742, 21.535], [6.256, 8.725, 15.897], [9.496, 9.577, 23.546], [7.744, 9.264, 21.729], [2.493, 1.521, 23.488], [9.434, 0.269, 19.094], [3.851, 0.524, 15.163], [4.246, 0.231, 23.113], [2.608, 9.256, 18.373], [7.86, 1.564, 15.65], [2.494, 6.771, 23.491], [0.744, 9.264, 21.726], [0.747, 6.743, 21.534], [0.748, 8.065, 17.833], [0.744, 4.014, 21.723], [5.994, 2.898, 22.016], [7.745, 0.23, 23.114], [2.492, 4.329, 23.542], [7.743, 6.744, 21.535], [3.621, 8.797, 16.723], [4.243, 1.493, 21.532], [7.745, 5.481, 23.114], [0.747, 1.492, 21.53], [9.495, 2.896, 22.015], [6.733, 5.284, 18.732], [5.996, 4.325, 23.545], [4.535, 10.29, 18.548], [4.244, 5.481, 23.116], [7.746, 1.492, 21.531], [5.188, 10.268, 16.591], [0.745, 5.48, 23.113], [9.495, 6.768, 23.488], [0.835, 1.403, 19.307], [4.245, 4.015, 21.728], [7.001, 0.645, 17.536], [9.495, 8.146, 22.02], [9.599, 2.731, 19.801], [4.248, 9.267, 21.724], [9.494, 1.516, 23.484], [9.465, 5.564, 19.489], [2.496, 8.147, 22.018], [4.002, 1.646, 19.343], [0.745, 0.231, 23.112], [4.599, 5.274, 14.545], [10.072, 4.11, 18.184], [1.323, 5.19, 18.441], [5.994, 9.575, 23.55], [1.992, 6.081, 15.562], [9.495, 4.327, 23.543], [2.403, 0.192, 19.778], [3.7, 6.967, 15.557], [8.338, 2.882, 17.559], [0.647, 6.791, 19.42], [5.996, 1.515, 23.483], [7.745, 4.015, 21.726], [5.992, 6.766, 23.491], [2.73, 3.364, 15.104], [6.675, 4.746, 13.437], [5.66, 3.832, 18.675], [10.433, 6.277, 14.893], [4.538, 6.294, 19.394], [8.587, 2.286, 12.542], [4.085, 6.171, 17.345], [0.759, 8.108, 13.825], [7.499, 3.463, 15.08], [9.695, 9.79, 13.809], [1.411, 1.33, 11.173], [9.374, 5.187, 16.662], [0.806, 2.634, 17.56], [1.912, 1.386, 15.83], [3.054, 4.178, 17.285], [4.232, 4.149, 19.145], [9.303, 0.039, 16.046], [5.632, 3.586, 17.126], [5.054, 2.864, 13.798]]}, "structure_after_r2SCAN": {"cell_angstrom": [10.5, 10.5, 29.0], "elements": "Si Si O O O Si O Si Si O O Si O O Si O O O O O O Si O O Si Si Si Si O O O Si O O O O Si O Si O O O O O Si O O O Si O O Si O Si O O Si O O O Si O Si O O O O O Si O Si O Hf O Hf O O O O O O O O O Hf Hf Hf Hf O O O O O O O Hf Hf Hf O O O O O Hf Hf O O O O Hf O Hf O O O Hf O Hf Hf O Hf O O Hf O O O O Hf Hf Hf O Hf O O O O O Hf O Hf O O O O Gd Be Gd Gd Be O O O Gd O O O Gd Gd O O O O", "tags": "1101001110111000010010110100001001100010000000110111110001011111001110111111111111212121212221121122212222212222121221221212122121211121211112221111111111111111111", "positions_angstrom": [[7.887, 4.508, 10.72], [5.724, 7.543, 9.808], [6.332, 1.3, 5.45], [3.382, 4.31, 12.446], [5.314, 8.679, 8.658], [4.929, 1.329, 6.304], [3.467, 1.404, 12.886], [3.91, 3.878, 13.924], [7.691, 7.699, 15.897], [9.841, 3.925, 7.177], [3.637, 8.337, 14.071], [2.406, 8.274, 13.056], [5.542, 0.051, 12.771], [1.359, 10.039, 5.697], [8.41, 9.022, 7.644], [3.289, 8.158, 5.877], [5.456, 6.79, 6.673], [6.792, 5.465, 11.379], [3.045, 9.826, 7.89], [9.927, 9.384, 7.215], [4.505, 6.554, 10.224], [8.284, 3.799, 7.639], [1.13, 0.642, 13.72], [2.698, 6.957, 12.17], [10.483, 0.13, 6.342], [2.395, 5.438, 11.861], [7.74, 1.018, 6.224], [6.879, 6.454, 7.368], [4.402, 2.863, 6.384], [0.426, 1.409, 7.212], [2.372, 9.551, 12.062], [3.821, 6.833, 6.656], [3.861, 0.31, 5.614], [8.754, 1.328, 13.715], [7.762, 3.257, 11.854], [8.003, 7.577, 7.039], [0.567, 2.962, 7.603], [3.082, 6.84, 8.134], [2.153, 0.617, 12.432], [7.867, 2.301, 7.211], [8.279, 9.181, 9.236], [9.19, 0.723, 5.471], [6.716, 6.516, 8.987], [3.444, 5.372, 6.03], [4.472, 10.071, 8.663], [1.948, 3.514, 7.029], [9.532, 0.998, 10.128], [4.507, 10.486, 10.246], [2.856, 9.693, 6.26], [0.986, 5.147, 12.632], [9.219, 4.948, 13.547], [3.444, 5.788, 9.296], [6.046, 8.476, 11.109], [10.042, 4.553, 12.227], [8.104, 3.951, 9.231], [0.556, 2.949, 9.222], [3.469, 4.04, 6.979], [1.292, 0.005, 17.55], [7.447, 10.14, 7.006], [8.989, 7.932, 14.956], [4.876, 1.119, 13.833], [8.343, 7.878, 17.44], [0.234, 2.012, 10.494], [9.391, 5.195, 10.923], [3.98, 4.497, 8.484], [5.157, 0.792, 7.838], [2.246, 5.285, 10.263], [7.107, 0.371, 10.758], [5.761, 10.103, 11.247], [7.414, 4.981, 6.943], [8.565, 10.199, 10.481], [9.18, 9.461, 11.741], [7.486, 4.532, 16.647], [2.744, 7.77, 19.656], [8.062, 1.617, 19.034], [2.498, 2.731, 19.81], [7.109, 6.205, 15.547], [10.209, 2.898, 11.867], [6.277, 0.909, 15.004], [6.29, 2.512, 19.61], [6.329, 7.802, 19.767], [9.698, 8.127, 19.711], [2.712, 9.619, 23.411], [3.536, 1.904, 17.39], [2.709, 2.935, 21.885], [9.918, 9.43, 17.635], [6.209, 8.184, 21.891], [8.035, 6.891, 19.303], [4.46, 6.78, 21.405], [6.437, 8.696, 15.825], [9.711, 9.615, 23.416], [7.959, 9.302, 21.598], [2.709, 1.559, 23.358], [9.653, 0.3, 19.035], [4.003, 0.487, 15.134], [4.462, 0.27, 22.983], [2.821, 9.302, 18.304], [8.017, 1.54, 15.613], [2.71, 6.809, 23.36], [0.96, 9.302, 21.595], [0.963, 6.781, 21.404], [0.932, 8.068, 17.717], [0.96, 4.052, 21.592], [6.21, 2.936, 21.885], [7.961, 0.268, 22.984], [2.708, 4.367, 23.412], [7.958, 6.782, 21.405], [3.845, 8.747, 16.7], [4.459, 1.531, 21.401], [7.96, 5.519, 22.984], [0.962, 1.53, 21.4], [9.71, 2.935, 21.885], [6.944, 5.282, 18.641], [6.211, 4.364, 23.414], [4.724, 10.336, 18.455], [4.46, 5.519, 22.986], [7.961, 1.531, 21.401], [5.377, 10.236, 16.526], [0.961, 5.518, 22.983], [9.71, 6.806, 23.358], [1.047, 1.42, 19.216], [4.46, 4.053, 21.597], [7.213, 0.608, 17.486], [9.71, 8.185, 21.889], [9.813, 2.76, 19.718], [4.463, 9.305, 21.594], [9.71, 1.555, 23.354], [9.672, 5.6, 19.4], [2.711, 8.185, 21.888], [4.202, 1.717, 19.222], [0.961, 0.27, 22.981], [4.688, 5.249, 14.441], [10.275, 4.117, 18.137], [1.514, 5.208, 18.377], [6.209, 9.613, 23.419], [2.201, 6.065, 15.528], [9.711, 4.365, 23.412], [2.627, 0.241, 19.696], [3.892, 6.955, 15.477], [8.569, 2.86, 17.499], [0.851, 6.822, 19.301], [6.211, 1.553, 23.352], [7.961, 4.053, 21.595], [6.207, 6.804, 23.36], [2.824, 3.337, 14.988], [6.797, 4.746, 13.44], [5.894, 3.793, 18.573], [10.614, 6.257, 14.831], [4.761, 6.264, 19.271], [8.713, 2.272, 12.539], [4.344, 6.114, 17.202], [0.954, 8.124, 13.796], [7.705, 3.421, 15.032], [9.809, 9.741, 13.744], [1.535, 1.29, 11.083], [9.565, 5.161, 16.608], [0.987, 2.653, 17.478], [2.014, 1.346, 15.729], [3.174, 4.171, 17.168], [4.453, 4.077, 19.016], [9.495, 0.033, 16.015], [5.914, 3.484, 17.055], [5.18, 2.827, 13.758]]}, "run_times": ["melt and quench of 2 cells with the learned potential PET-MAD, 64 runs (163 atoms): 2,070 to 7,181 s each on 4 vCPUs (AMD EPYC, Intel Xeon).", "r²SCAN relaxation in VASP, 127 runs (163 atoms): 736 to 7,932 s each on 16 vCPUs (AMD EPYC, Intel Xeon).", "HSE06 single point in VASP, 4 runs (163 atoms): 1,262 to 3,246 s each on 16 vCPUs (AMD EPYC)."]}